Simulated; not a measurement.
{"formula": "CsCuGaF6", "space_group": "Imma", "property": "Bader charges", "method": {"name": "r²SCAN+U (U = 3 eV on Cu), with Bader's analysis of the density", "program": "our DFT code", "known_error": "In our tests on over 100 crystals, our DFT code's and VASP's mean charges of an element differed by 0.01 e in the median, and by about 0.3 e at most, in perchlorates, where our DFT code's match a calculation with all the electrons."}, "notes": ["Sites are numbered by element in the order of the structure's list, and are given only where an element's atoms differ by 0.05 e or more.", "A Bader charge is not an oxidation state: in a salt it's usually smaller, and in an alloy it also counts how the atoms share the space.", "Our own script averages the atoms' charges, and gives any maximum of the density on a bond between two like atoms of a non-metal or metalloid to those atoms.", "The remaining notes are on the crystal's structure and ground state.", "In our tests on five chlorides and bromides, the gap in r²SCAN with a U was up to 1.5 eV too narrow. We have tested no fluoride, whose gap may be several eV too narrow.", "r²SCAN+U can choose the wrong magnetic order, or give one to a crystal that really has none."], "structure": {"cell": {"a": 7.05, "b": 7.393, "c": 10.458}, "sites": [["Cs", "4e", 0, 0.25, 0.6225], ["Cu", "4c", 0.25, 0.25, 0.25], ["Ga", "4a", 0, 0, 0], ["F", "4e", 0, 0.25, 0.317], ["F", "4e", 0, 0.25, 0.9445], ["F", "16j", 0.1897, 0.0447, 0.1208]], "relaxed_in": "r²SCAN+U (U = 3 eV on Cu)", "starting_structure": "a calculated one from the Materials Project"}, "values": {"mean_charges_e": {"Cs": 0.95, "Cu": 1.48, "Ga": 2.21, "F": -0.77}, "charges_of_unlike_sites_e": {"F1": -0.73, "F2": -0.79, "F3": -0.78}, "mean_basin_volumes_Å3": {"Cs": 36.9, "Cu": 8.7, "Ga": 6.4, "F": 14.1}}, "ground_state": {"method": "r²SCAN+U", "program": "our DFT code", "energy_above_hull_meV_per_atom": 0, "magnetic_order": "antiferromagnetic"}, "run_times": {"this_property": ["Our DFT code, r²SCAN+U single point with Bader charges (18 atoms, 144 k-points, spin-polarised): 34 s on 16 vCPUs (Intel Xeon)."]}}